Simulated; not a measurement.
{"film": "amorphous In–Ga oxide (In:Ga = 3:1)", "defect": "an oxygen vacancy", "method": "Plane-wave PAW DFT in VASP 6.6.1, with the potentials In_d, Ga_d_GW, Zn, O and H, at 450 eV, in a periodic amorphous cell of about 72 metal atoms, made self-consistent at the one k-point (¼, ¼, ¼). Each run begins with a rough one in PBEsol, which in a charged cell gives a BRMIX warning, as it starts from neutral atoms. Every run is a single point at a structure that r²SCAN relaxed in our DFT code, in a cell that a learned potential had quenched. A defect's structure is a minimum from a search about one site. It needn't be the lowest there, nor its charge the stable one. The cell has one defect for about 100 O, and a uniform background cancels any charge. Its O are matched to the perfect film's by the least movement, which also names any vacant site, and a distance from the defect is from the nearest of that site and its H. r²SCAN and LAK are meta-GGAs, and HSE06 is a screened hybrid. A shift is a core electron's binding energy, as XPS sees it, less its element's mean in the perfect cell. An initial-state shift has no hole, and is that of the depth of r²SCAN's 1s level, for the metals too. A shift with the hole comes from the cost in total energy of taking an electron from one atom's O 1s, In 3d, Ga 2p or Zn 2p shell and out of the cell, while the valence electrons relax, without spin, and the atoms and the other core electrons are held. That cost less the 1s level's depth is set against its mean over eight O, or two atoms of that metal, drawn at random from the perfect cell, and the difference is added to the initial-state shift. A defect's cell is aligned with the perfect one on the levels of the half of the atoms that lie furthest from the defect. The atoms described are any hydroxyl's O, the nearest metal to any H on metal and, where electrons are trapped, the nearby metal or pair of metals whose spheres gain most s electrons in r²SCAN. Beside an H, those must also match the metals that hold the electrons in our DFT code. If that leaves no O or no metal, the most changed one is added, which is that within 4 Å whose 1s level the defect moves most, up or down. In, Ga and Zn count as bonded to O within 2.65, 2.35 and 2.5 Å, and to H within 2.45, 2.2 and 2.25, and H to O within 1.3.", "film's_making": "The film is modelled by 8 cubic, periodic and stoichiometric cells of 180 atoms, with no surface and no hydrogen of their own. A learned potential cooled each from a melt, at 10 K/ps from 1,900 to 700 K, at no pressure. r²SCAN relaxed the cells to zero pressure, though a cube keeps a shear stress of about 1 GPa, and aged them: it put a vacancy (neutral, and +2) or a proton at each O, or a hydride beside each metal atom, relaxed, undid that and relaxed again, and kept any form that was over 0.04 eV lower with no O–O or metal–metal bond. A wider search can still find lower ones. A sputtered or ALD film isn't made so, and its structure may differ.", "known_errors": "An initial-state shift can have the wrong sign beside a defect: in our first 450 or so defects, r²SCAN's hole added 0.4 to 1.0 eV at a hydroxyl, and took 0.3 to 1.0 eV from a metal with trapped electrons, 0.2 ± 0.1 from a hydride's metal and 0.1 ± 0.2 from an O beside a vacancy. Beside a charged defect that was alone, with no free carriers, the shifts would be roughly 0.2 eV higher for each positive charge and lower for each negative one, which can be 100% of them, and that isn't added. The few drawn atoms leave the zero of the shifts with a hole unsure by about 0.04 eV, or 8% of a shift of 0.5 eV. In five defects' cells, a cutoff of 600 eV or four k-points moved r²SCAN's shifts by at most 0.01 eV, or 2% of their mean size. Between gases, such shifts were within about 5% of those of PySCF with all electrons, though each metal had only two or three gases. No larger cell was tried, and no second code has repeated a film.", "lab_check": "Against hydroxyls' measured O 1s shifts in eight crystalline hydroxides and oxyhydroxides, r²SCAN's were 14% (0.16 eV) off on average, mostly too small, which passes our bar of 25%. LAK's and HSE06's were 12% off. In amorphous InGaZnO₄, ZnGa₂O₄ and ZnAl₂O₄, seven separations of O 1s from a metal's line, less the same in that metal's own oxide, were 92% (0.23 eV) off in r²SCAN, which misses that bar, though the sources themselves scatter by 0.1 to 0.3 eV. The shifts of metal–metal bonds in GaSe and InSe had the right sign and were 33% too small, but are too few for a test. No shift at a vacancy or a hydride was checked.", "series": "XPS shifts: oxygen vacancies in amorphous In–Ga oxide (In:Ga = 3:1)", "cell": {"name": "cell 4, site 122", "atoms_with_no_defect": "In54 Ga18 O108", "side_Å": 13.26, "film's_density_g/cm³": 6.51}, "charge": "0", "metals_about_the_vacant_site_in_the_perfect_film": "In3Ga", "atoms_within_4_Å_of_the_defect_or_described_below,_by_their_numbers_in_this_cell,_xyz_in_Å": "the vacant site: 0.00 0.00 0.00; Ga 65: 0.40 1.31 -0.52; In 37: 0.86 -0.29 1.55; O 146: -0.44 0.72 -2.10; O 109: -0.75 -2.13 -0.27; In 11: -2.30 -0.75 -0.35; O 143: 2.12 1.25 -1.42; O 157: -2.60 1.32 0.13; O 153: 2.81 -0.79 0.79; O 126: 1.84 2.14 1.45; O 152: 0.06 3.14 -0.53; O 119: -2.42 -0.87 1.91; O 162: 0.16 -2.25 2.27; In 30: 1.03 -0.39 -3.09; O 72: -0.69 0.59 3.21; Ga 69: -2.33 1.12 2.13; In 45: 0.98 -3.11 -1.03; Ga 59: 3.41 0.54 -0.31; O 74: 2.19 -1.73 -2.09; Ga 71: -1.02 -3.45 1.02; O 178: -2.71 -0.96 -2.40; In 22: -1.93 3.48 0.15; O 147: -1.68 2.93 2.14", "about_this_form": ["In r²SCAN this form's highest filled level lies 0.3 to 0.7 eV under the conduction edge. "], "atoms": [{"line": "O 1s of atom 153", "is": "the most changed O within 4 Å", "neighbours_(and_how_many_O_each_metal_has)": "Ga at 1.83 Å (4 O), In at 2.09 Å (5 O), In at 2.15 Å (5 O)", "from_the_defect_Å": 3.02, "in_the_perfect_film": "Ga at 1.86 Å (4 O), In at 2.20 Å (5 O), In at 2.20 Å (6 O), In at 2.25 Å (5 O)", "moved_from_there_Å": 0.19, "initial-state_shift_in_r²SCAN_eV": -0.16, "of_which_the_change_from_the_perfect_film_eV": -0.68, "shift_with_the_hole_eV": {"r²SCAN": -0.23, "LAK": -0.26, "HSE06": -0.26}}, {"line": "In 3d of atom 37", "is": "a metal with a share of the trapped electrons", "neighbours": "O at 2.15, 2.21, 2.32, 2.44 and 2.62 Å; nearest metal Ga at 2.66 Å", "from_the_defect_Å": 1.79, "in_the_perfect_film": "O at 2.13, 2.15, 2.17, 2.17, 2.20 and 2.22 Å; nearest metal In at 3.06 Å", "moved_from_there_Å": 0.61, "s_electrons_gained_in_r²SCAN": 0.12, "initial-state_shift_in_r²SCAN_eV": 0.47, "of_which_the_change_from_the_perfect_film_eV": 0.39, "shift_with_the_hole_eV": {"r²SCAN": -0.08, "LAK": -0.07, "HSE06": -0.14}}, {"line": "Ga 2p of atom 65", "is": "a metal with a share of the trapped electrons", "neighbours": "O at 1.86, 1.88 and 1.94 Å; nearest metal In at 2.66 Å", "from_the_defect_Å": 1.47, "in_the_perfect_film": "O at 1.82, 1.83, 1.85 and 1.85 Å; nearest metal Ga at 3.25 Å", "moved_from_there_Å": 0.69, "s_electrons_gained_in_r²SCAN": 0.08, "initial-state_shift_in_r²SCAN_eV": 0.23, "of_which_the_change_from_the_perfect_film_eV": 0.12, "shift_with_the_hole_eV": {"r²SCAN": -0.35, "LAK": -0.39, "HSE06": -0.4}}], "other_atoms_within_4_Å": {"columns": "the atom (and its neighbours), its distance from the defect in Å, its initial-state shift in r²SCAN, and the change in that from the perfect film, in eV", "rows": ["O 146 (In2Ga, was In3Ga) 2.26 0.11 -0.16", "O 109 (In2Ga) 2.27 -0.05 -0.05", "In 11 (5 O, was 6 O) 2.45 -0.12 0.16", "O 143 (In2Ga2, was InGa2) 2.84 0.45 0.12", "O 157 (In3Ga) 2.92 0.28 0.07", "O 126 (In3) 3.17 -0.45 -0.53", "O 152 (In2Ga) 3.18 0.23 -0.09", "O 119 (In3Ga) 3.20 -0.07 -0.09", "O 162 (In3Ga, was In3) 3.20 0.25 0.50", "In 30 (5 O) 3.28 0.34 -0.13", "O 72 (In2Ga2) 3.33 0.46 -0.26", "Ga 69 (5 O) 3.35 0.04 -0.16", "In 45 (6 O, was 5 O) 3.42 -0.16 -0.12", "Ga 59 (4 O) 3.47 -0.01 -0.27", "O 74 (In3) 3.48 0.11 0.01", "Ga 71 (5 O, was 4 O) 3.73 0.35 0.29", "O 178 (In4) 3.75 -0.24 0.07", "In 22 (6 O) 3.98 -0.29 -0.11", "O 147 (In2Ga) 4.00 -0.36 -0.05"]}, "initial-state_shifts_in_r²SCAN_of_the_cell's_107_O": {"mean_change_from_the_perfect_film_of_the_13_within_4_Å_eV": -0.09, "greatest_eV": {"here": 0.73, "at_the_same_sites_in_the_perfect_film": 0.73}, "number_over_+0.8_eV": {"here": 0, "at_the_same_sites_in_the_perfect_film": 0}}, "mean_seconds_for_one_hole_on_16_vCPUs,_with_the_last_two_starting_from_r²SCAN's_orbitals": {"the start in PBEsol": 277, "r²SCAN": 462, "LAK": 694, "HSE06": 2896}, "run_times": ["r²SCAN ground state, with core levels and field gradients, in VASP, 2 runs (179 to 180 atoms): 552 to 602 s each on 16 vCPUs (AMD EPYC, Intel Xeon).", "single points with a core hole in r²SCAN, then LAK, then HSE06, in VASP, 3 runs (179 atoms): 3,695 to 5,282 s each on 16 vCPUs (AMD EPYC).", "LAK ground state, with core levels and field gradients, in VASP (179 atoms): 536 s on 16 vCPUs (AMD EPYC).", "HSE06 ground state, with core levels and field gradients, in VASP (179 atoms): 3,600 s on 16 vCPUs (AMD EPYC)."]}